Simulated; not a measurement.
{"material": "amorphous SiO₂/largely crystalline HfO₂ with an oxide layer of 50% Sn and 50% Zr", "family": "dipole layers between amorphous silica and largely crystalline hafnia", "design": {"dopant": "Zr", "codopant": "Sn", "share": 50}, "added_cations_1e14_per_cm2": {"Sn": 3.63, "Zr": 3.63}, "method": "Learned potentials made this structure. NEP89 quenched the two films, and PET-MAD relaxed them, and then, with every mass set to 25 u, melted the middle of the stack at 5000 K, held it at 3200 K for 4.5 ps, cooled it to 1400 K in 9 ps and then to 100 K, and relaxed it. r²SCAN at 500 eV (PAW, Γ point, dipole correction) then relaxed it for up to 12 steps, towards 0.12 eV/Å. Atoms tagged 0 stayed where the potentials put them, and those tagged 2 moved as one body. The undoped stacks' and crystalline oxides' values were calculated beforehand in the DFT code, with the same PAW files. A threshold shift is the vacuum step of a blank, which is the same stack with a layer of HfO₂, less this stack's.", "check_against_measurements": "This method missed its check: for six elements, differences between mean shifts were 0.32 V off, where 0.25 was allowed and predicting no change gives 0.44. That supports a large change's direction, and not its size. The other quantities are unchecked. No measured shift was compared for Sn. No measured shift was compared for Zr.", "limits": "There is no silicon channel, gate metal or fixed charge, and the layer was put at the interface by hand. The potentials have no explicit long-range electrostatics. PET-MAD's energies favour large dipoles more than r²SCAN's do, so it probably exaggerates differences between layers. The slab's free faces can set its gap. The melt's height is fixed by an assumed volume for each oxide, which the added thickness mostly repeats.", "note": "This is one small glass. Its step scatters from glass to glass by 0.6 to 1.2 V, depending on the layer, so only the mean of many is a prediction. A state's shares are as the DFT code divides it among the atoms, and another division would give other shares.", "zero_of_the_shifts": "The blank only adds HfO₂ to HfO₂, which should shift nothing, yet its vacuum step lies 0.26 ± 0.05 V from that of the stack with no layer, for an unknown cause. So the zero of these shifts is unsure by about that much, and those from the blank were mostly more negative than the measured ones. This layer's mean shift is negative from the blank and positive from the stack with no layer, so the calculation doesn't show which way it moves a threshold.", "threshold_shift_of_all_cells_V": {"mean": -0.092, "standard_error": 0.066, "cells": 121, "mean_from_the_stack_with_no_layer": 0.193}, "r2SCAN": {"vacuum_step_hafnia_less_silica_eV": -1.62, "slab_gap_eV": 3.529, "highest_filled_state_shares": {"Si": 0.0, "O": 0.94, "Hf": 0.03, "Zr": 0.01, "Sn": 0.01}, "lowest_empty_state_shares": {"Si": 0.0, "O": 0.6, "Hf": 0.05, "Zr": 0.05, "Sn": 0.3}, "threshold_shift_V": 0.228, "largest_force_left_eV_per_angstrom": 0.041, "dopants": {"Sn": {"effective_coordination_number": 4.46, "oxygen_bond_angstrom": 1.999, "share_of_its_oxygens_on_Si": 0.06, "share_of_its_oxygens_on_Hf": 0.62}, "Zr": {"effective_coordination_number": 4.95, "oxygen_bond_angstrom": 2.06, "share_of_its_oxygens_on_Si": 0.3, "share_of_its_oxygens_on_Hf": 0.55}}, "Si_O_Si_bridges": 45, "oxygens_on_one_Si": 6, "O_O_bonds": 0}, "structure_from_the_learned_potentials": {"cell_angstrom": [10.5, 10.5, 29.0], "elements": "Si O O O O O O O O O Si Si O Si O O O O O Si O O Si Si Si O O Si O O O O O Si Si Si Si O O O Si O Si O O Si O Si O O O O O O O Si Si O O Si O Si Si O O Si O O O O O Si Hf Hf O Hf Hf O O O Hf O Hf O O O O O O O O O O O Hf Hf O O O O O O O O O O O Hf O O O Hf O Hf Hf O Hf O O Hf O Hf Hf O O Hf O O Hf O O Hf Hf O Hf O O O Hf O Hf O O Hf O Zr Zr Sn O Zr Sn O O O O O O Zr O O Sn O O Sn O O O O", "tags": "010010000000111110100001100110100011110101010110101010110010011000011110111212122212222222211122112221121221121212111212122211122111212111121221111111111111111111111111", "positions_angstrom": [[1.001, 0.464, 6.092], [0.749, 9.196, 9.781], [0.733, 9.462, 5.466], [10.414, 1.648, 5.751], [2.722, 7.414, 9.603], [9.079, 9.995, 8.43], [3.467, 5.588, 7.305], [7.79, 6.24, 5.104], [2.524, 7.428, 5.479], [0.857, 7.606, 7.417], [3.625, 1.691, 6.556], [9.263, 5.832, 5.687], [9.134, 2.107, 12.068], [4.181, 7.912, 10.09], [6.373, 1.827, 12.216], [7.475, 4.133, 11.92], [7.368, 6.67, 11.209], [1.061, 4.887, 7.654], [0.601, 0.54, 12.564], [0.24, 6.236, 8.047], [2.949, 3.075, 7.043], [9.174, 3.035, 7.784], [0.988, 7.881, 5.815], [8.21, 5.306, 11.09], [2.569, 3.735, 11.178], [4.939, 6.402, 5.156], [7.831, 2.153, 5.726], [0.124, 1.673, 11.529], [0.226, 6.584, 9.601], [4.55, 7.909, 7.236], [4.766, 1.302, 10.236], [6.599, 3.22, 7.784], [0.977, 0.293, 7.698], [2.572, 4.368, 7.917], [7.667, 2.559, 11.578], [0.057, 10.407, 8.974], [10.305, 6.933, 12.482], [7.58, 9.127, 10.329], [10.41, 6.859, 5.094], [4.167, 7.91, 11.683], [3.802, 6.824, 6.271], [7.666, 2.339, 9.967], [9.294, 2.764, 6.16], [8.234, 4.797, 9.53], [5.089, 1.95, 5.888], [7.742, 8.183, 11.638], [2.767, 4.071, 9.545], [7.906, 3.385, 8.761], [1.18, 2.906, 11.382], [3.947, 0.714, 7.789], [4.307, 0.392, 12.821], [9.305, 6.053, 7.311], [10.448, 1.124, 10.009], [6.349, 5.993, 7.266], [2.529, 5.077, 12.093], [4.803, 1.622, 11.812], [7.565, 9.588, 8.76], [6.233, 4.165, 5.329], [1.167, 7.511, 11.764], [6.339, 5.727, 5.66], [6.504, 0.295, 8.534], [4.93, 0.318, 8.992], [1.248, 7.729, 10.166], [2.498, 0.951, 5.644], [7.126, 8.416, 7.741], [6.422, 2.822, 6.197], [9.533, 4.225, 5.435], [9.648, 5.603, 11.798], [5.406, 7.044, 9.475], [3.814, 2.898, 11.862], [4.453, 9.403, 9.561], [5.906, 7.376, 7.971], [1.705, 8.042, 19.818], [8.608, 8.397, 19.796], [0.131, 4.17, 20.179], [8.789, 7.159, 23.477], [3.593, 5.786, 18.26], [1.785, 8.413, 21.892], [5.031, 9.672, 15.165], [1.789, 0.439, 22.087], [3.538, 9.825, 22.376], [5.288, 8.413, 21.894], [5.202, 3.216, 19.73], [0.041, 6.009, 23.9], [3.538, 3.202, 23.847], [8.788, 5.687, 22.091], [0.038, 8.449, 23.849], [5.286, 3.163, 21.891], [7.034, 3.201, 23.847], [7.038, 8.452, 23.852], [3.539, 0.762, 23.901], [7.567, 7.043, 16.221], [0.318, 1.013, 16.672], [9.008, 9.273, 17.952], [3.538, 4.574, 22.376], [0.038, 9.824, 22.379], [0.427, 6.566, 13.92], [6.981, 4.053, 20.277], [0.039, 3.201, 23.845], [7.037, 0.762, 23.906], [1.789, 3.164, 21.891], [6.953, 9.568, 20.242], [10.403, 6.963, 16.723], [3.539, 6.012, 23.903], [10.424, 2.511, 14.808], [8.787, 8.414, 21.894], [5.29, 0.438, 22.087], [5.265, 8.478, 19.47], [3.701, 7.239, 19.753], [5.287, 5.688, 22.088], [2.502, 3.945, 17.886], [7.038, 9.824, 22.381], [3.165, 1.487, 16.888], [1.79, 7.159, 23.474], [3.218, 0.475, 18.668], [5.134, 7.101, 17.586], [3.68, 8.394, 16.256], [8.787, 0.437, 22.092], [3.632, 4.496, 20.231], [5.289, 1.909, 23.474], [1.356, 1.492, 19.164], [8.788, 1.91, 23.476], [5.288, 7.159, 23.477], [7.036, 6.012, 23.901], [1.752, 6.08, 19.15], [10.421, 0.257, 18.478], [10.391, 9.685, 20.274], [0.039, 0.762, 23.901], [1.789, 1.911, 23.474], [1.696, 9.466, 18.344], [3.588, 9.683, 20.277], [0.092, 5.691, 18.112], [7.037, 4.575, 22.376], [7.055, 7.18, 19.273], [0.039, 4.575, 22.375], [5.121, 2.318, 15.067], [4.477, 9.538, 17.874], [7.52, 3.833, 16.692], [8.806, 3.477, 19.744], [1.791, 5.689, 22.084], [1.994, 3.285, 19.747], [3.534, 8.452, 23.846], [8.787, 3.163, 21.892], [1.76, 2.999, 16.097], [10.245, 7.214, 19.606], [4.892, 8.875, 13.25], [2.36, 5.998, 13.837], [9.083, 8.27, 16.174], [2.413, 4.535, 15.072], [6.901, 5.852, 17.654], [9.202, 2.536, 16.379], [5.672, 1.758, 18.435], [6.753, 8.704, 12.791], [7.811, 1.169, 16.124], [3.854, 7.414, 14.365], [2.245, 1.817, 14.466], [2.395, 9.751, 15.273], [0.63, 0.435, 14.553], [9.076, 1.878, 18.65], [9.769, 9.508, 14.899], [6.247, 2.261, 16.626], [2.683, 6.8, 16.782], [0.061, 3.843, 17.114], [3.836, 0.816, 15.002], [9.217, 8.13, 12.311], [5.295, 4.536, 18.119], [3.607, 1.975, 19.988], [8.687, 5.157, 18.602]]}, "structure_after_r2SCAN": {"cell_angstrom": [10.5, 10.5, 29.0], "elements": "Si O O O O O O O O O Si Si O Si O O O O O Si O O Si Si Si O O Si O O O O O Si Si Si Si O O O Si O Si O O Si O Si O O O O O O O Si Si O O Si O Si Si O O Si O O O O O Si Hf Hf O Hf Hf O O O Hf O Hf O O O O O O O O O O O Hf Hf O O O O O O O O O O O Hf O O O Hf O Hf Hf O Hf O O Hf O Hf Hf O O Hf O O Hf O O Hf Hf O Hf O O O Hf O Hf O O Hf O Zr Zr Sn O Zr Sn O O O O O O Zr O O Sn O O Sn O O O O", "tags": "010010000000111110100001100110100011110101010110101010110010011000011110111212122212222222211122112221121221121212111212122211122111212111121221111111111111111111111111", "positions_angstrom": [[1.001, 0.464, 6.092], [0.724, 9.224, 9.799], [0.733, 9.462, 5.466], [10.414, 1.648, 5.751], [2.731, 7.478, 9.629], [9.079, 9.995, 8.43], [3.467, 5.588, 7.305], [7.79, 6.24, 5.104], [2.524, 7.428, 5.479], [0.857, 7.606, 7.417], [3.625, 1.691, 6.556], [9.263, 5.832, 5.687], [9.146, 2.136, 12.048], [4.189, 7.96, 10.135], [6.362, 1.862, 12.188], [7.472, 4.154, 11.933], [7.324, 6.696, 11.254], [1.061, 4.887, 7.654], [0.677, 0.678, 12.524], [0.24, 6.236, 8.047], [2.949, 3.075, 7.043], [9.174, 3.035, 7.784], [0.988, 7.881, 5.815], [8.174, 5.338, 11.091], [2.565, 3.831, 11.133], [4.939, 6.402, 5.156], [7.831, 2.153, 5.726], [0.144, 1.761, 11.47], [0.238, 6.599, 9.601], [4.55, 7.909, 7.236], [4.774, 1.426, 10.169], [6.599, 3.22, 7.784], [0.977, 0.293, 7.698], [2.572, 4.368, 7.917], [7.673, 2.585, 11.571], [0.049, 10.428, 8.97], [10.258, 6.97, 12.481], [7.576, 9.132, 10.328], [10.41, 6.859, 5.094], [4.15, 7.938, 11.739], [3.802, 6.824, 6.271], [7.676, 2.346, 9.967], [9.294, 2.764, 6.16], [8.2, 4.81, 9.537], [5.089, 1.95, 5.888], [7.696, 8.219, 11.66], [2.8, 4.102, 9.516], [7.906, 3.385, 8.761], [1.167, 3.016, 11.312], [3.947, 0.714, 7.789], [4.207, 0.563, 12.732], [9.305, 6.053, 7.311], [10.454, 1.175, 9.97], [6.349, 5.993, 7.266], [2.523, 5.209, 11.974], [4.792, 1.75, 11.741], [7.565, 9.588, 8.76], [6.233, 4.165, 5.329], [1.133, 7.558, 11.767], [6.339, 5.727, 5.66], [6.504, 0.295, 8.534], [4.936, 0.356, 8.996], [1.242, 7.761, 10.159], [2.498, 0.951, 5.644], [7.126, 8.416, 7.741], [6.422, 2.822, 6.197], [9.533, 4.225, 5.435], [9.619, 5.649, 11.778], [5.402, 7.094, 9.487], [3.83, 3.038, 11.816], [4.469, 9.471, 9.653], [5.906, 7.376, 7.971], [1.4, 8.557, 19.695], [8.334, 8.934, 19.659], [-0.153, 4.694, 20.026], [8.505, 7.716, 23.341], [3.31, 6.283, 18.179], [1.502, 8.97, 21.756], [4.887, 10.008, 15.092], [1.505, 0.996, 21.951], [3.254, 10.383, 22.24], [5.004, 8.971, 21.758], [4.968, 3.747, 19.591], [-0.243, 6.566, 23.764], [3.254, 3.76, 23.711], [8.504, 6.244, 21.955], [-0.246, 9.006, 23.713], [5.003, 3.72, 21.755], [6.75, 3.758, 23.71], [6.754, 9.009, 23.716], [3.256, 1.32, 23.765], [7.226, 7.596, 16.06], [0.164, 1.523, 16.562], [8.693, 9.828, 17.815], [3.254, 5.131, 22.24], [-0.246, 10.381, 22.243], [0.416, 6.62, 13.902], [6.71, 4.673, 20.15], [-0.245, 3.758, 23.709], [6.753, 1.319, 23.769], [1.505, 3.721, 21.755], [6.67, 10.102, 20.115], [10.039, 7.508, 16.586], [3.255, 6.569, 23.767], [10.357, 2.962, 14.63], [8.503, 8.971, 21.758], [5.006, 0.995, 21.951], [4.995, 9.013, 19.365], [3.42, 7.783, 19.629], [5.003, 6.245, 21.952], [2.222, 4.456, 17.778], [6.754, 10.381, 22.245], [3.046, 2.002, 16.787], [1.506, 7.716, 23.338], [2.875, 0.942, 18.541], [4.84, 7.591, 17.446], [3.492, 8.767, 16.189], [8.503, 0.994, 21.956], [3.358, 5.021, 20.096], [5.005, 2.466, 23.338], [1.069, 1.996, 19.068], [8.504, 2.467, 23.34], [5.004, 7.716, 23.341], [6.753, 6.57, 23.765], [1.464, 6.599, 19.06], [10.1, 0.821, 18.331], [10.082, 10.238, 20.13], [-0.245, 1.319, 23.765], [1.505, 2.468, 23.338], [1.383, 9.965, 18.234], [3.32, 10.232, 20.153], [-0.141, 6.217, 17.931], [6.753, 5.132, 22.24], [6.794, 7.72, 19.093], [-0.245, 5.132, 22.239], [5.05, 2.616, 14.904], [4.213, 10.056, 17.77], [7.3, 4.367, 16.441], [8.519, 4.035, 19.6], [1.507, 6.246, 21.948], [1.72, 3.785, 19.623], [3.25, 9.01, 23.71], [8.503, 3.72, 21.756], [1.639, 3.468, 15.939], [9.948, 7.74, 19.444], [4.847, 9.112, 13.218], [2.386, 6.285, 13.63], [8.735, 8.824, 16.042], [2.519, 4.926, 14.975], [6.644, 6.352, 17.496], [9.054, 3.119, 16.125], [5.715, 2.381, 18.356], [6.713, 8.815, 12.789], [7.727, 1.683, 15.968], [3.741, 7.755, 14.356], [2.146, 2.207, 14.369], [2.224, 10.176, 15.231], [0.519, 0.815, 14.503], [8.847, 2.459, 18.503], [9.538, 9.987, 14.777], [6.134, 2.724, 16.486], [2.35, 7.275, 16.722], [-0.111, 4.41, 16.856], [3.711, 1.172, 14.928], [9.172, 8.165, 12.341], [5.04, 5.072, 17.995], [3.372, 2.5, 19.754], [8.443, 5.663, 18.392]]}, "run_times": ["melt and quench of 2 cells with the learned potential PET-MAD, 64 runs (168 atoms): 2,034 to 7,077 s each on 4 vCPUs (AMD EPYC, Intel Xeon).", "r²SCAN relaxation, 127 runs (168 atoms): 129 to 1,223 s each on 16 vCPUs (AMD EPYC, Intel Xeon).", "HSE06 single point, 4 runs (168 atoms): 592 to 696 s each on 16 vCPUs (AMD EPYC, Intel Xeon)."]}